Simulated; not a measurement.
{"formula": "Al2Te3", "space_group": "Cc", "property": "large polarons", "method": {"name": "r²SCAN+rVV10, by Fröhlich's model and Feynman's solution of it, from the band masses, the Born charges and the vibrations at Γ, with the response to a field in r²SCAN", "program": "dft", "known_error": "In our tests on six simple semiconductors and halides, the electrons' coupling lay within 20% of the value that follows from measurements in five (listed by Devreese, arXiv:cond-mat/0004497) and was half of it in CuCl (whose measured phonon we took from memory), and holes, edges of d or f bands and compounds of Pb, Bi or Po weren't tested."}, "notes": ["Spin–orbit coupling is left out. Where an edge is made of the levels of Te, other than s levels, it can change that carrier's mass severalfold, and the other values change with the mass.", "Masses are in electron masses, at the polar phonons' energy from each band edge, and α is the Fröhlich coupling. The model leaves out short-range forces, which can trap a carrier whatever its α.", "Here k is in the reciprocal vectors of the cell that is given.", "The remaining notes are on the crystal's structure and ground state.", "The gap in r²SCAN+rVV10 is typically 20 to 30% too narrow, by our tests.", "With spin–orbit coupling a gap in r²SCAN+rVV10 is usually too narrow, so it needn't be nearer the real one than the gap without."], "values": {"electron_frohlich_coupling": null, "electron_polaron_binding_meV": null, "electron_polaron_mass_m_e": null, "hole_frohlich_coupling": 0.61, "hole_polaron_binding_meV": 20, "hole_polaron_mass_m_e": 0.68, "mean_longitudinal_polar_phonon_meV": 31}, "structure": {"cell": {"a": 7.265, "b": 12.728, "c": 7.241, "beta": 108.63}, "sites": [["Al", "4a", 0, 0.0856, 0], ["Al", "4a", 0.0299, 0.2511, 0.5024], ["Te", "4a", 0.1306, 0.4175, 0.3615], ["Te", "4a", 0.1416, 0.2595, 0.89], ["Te", "4a", 0.1654, 0.0783, 0.3856]], "relaxed_in": "r²SCAN+rVV10", "starting_structure": "a calculated one from the Alexandria database"}, "ground_state": {"method": "r²SCAN+rVV10", "program": "dft", "energy_above_hull_meV_per_atom": 0, "magnetic_order": "none"}, "notes_on_the_results": {"notes": ["ε∞ is 7.29 and ε₀ is 9.65, and 1/ε∞ − 1/ε₀, as a mean over directions, is 0.0334. The longitudinal polar modes that screen most lie between 8 and 45 meV. One mean stands for them only roughly.", "Electrons, at the zone-boundary point k = (0, 1, 0): the conductivity mass is 0.38, and α uses ⟨√m⟩² = 0.46. Summed over the polar modes, α is 0.51, and with a mean phonon of 30 meV the length √(ħ/2mω) is 16.4 Å. The polaron is bound by 15.5 meV, and its mass is 0.43. With the band's anisotropy, the coupling adds to the polaron's mass, to first order, as α = 0.64 would in a round band. By direction and band, the masses run from about 0.18 to 1.0 or more, so one mass stands for them only roughly. None of these numbers for the electrons counts as a value, since in r²SCAN+rVV10 another valley, or a flat stretch of the band, lies within 0.05 eV of their edge, and the model leaves that out.", "Holes, at Γ: the conductivity mass is 0.57, and α uses ⟨√m⟩² = 0.76. Summed over the polar modes, α is 0.61, and with a mean phonon of 32 meV the length √(ħ/2mω) is 12.5 Å. The polaron is bound by 19.7 meV, and its mass is 0.68. With the band's anisotropy, the coupling adds to the polaron's mass, to first order, as α = 1.02 would in a round band. By direction and band, the masses run from about 0.17 to 4.3 or more, so one mass stands for them only roughly. Another valley at the zone-boundary point k = (0, 1, 0), 0.08 eV further from the gap, is left out.", "Each band within 0.12 eV of an edge is calculated out to 0.4 Å⁻¹ from it, and interpolated smoothly between the calculated directions. The conductivity mass is from the carriers' mean squared speed in those bands, by Boltzmann's weights. Their kT is set to two fifths of the phonons' energy, so that a parabolic band's current would be carried at that energy.", "For the coupling and the range of masses, a band is taken as a parabola in each direction, which understates α and the polaron's mass where it flattens further out. Where it doesn't reach the phonons' energy, the parabola is fitted where it comes nearest to that, and is rough. In the coupling, a split-off band counts by its Boltzmann factor at 300 K, or is left out if it's over 0.04 eV away and flat in some direction. A polaron's mass is the conductivity mass times the factor that Feynman's whole solution gives for the ellipsoid that best fits its band."]}, "run_times": {"this_property": ["r²SCAN+rVV10 finite-difference Γ-point phonons with their ground state (10 atoms, 60 k-points): 3.0 min on 16 vCPUs (Intel Xeon).", "r²SCAN DFPT permittivity and Born charges with their ground state (10 atoms, 60 k-points, further k-points of its own for the field's response): 84 s on 16 vCPUs (Intel Xeon).", "r²SCAN+rVV10 single point with band energies, 4 runs (10 atoms, 36 k-points): from 14 s (bands at 38 k-points) to 61 s (bands at 105 k-points) on 16 vCPUs (Intel Xeon), summing to 2.0 min.", "r²SCAN+rVV10 single point with band energies, 3 runs (10 atoms, 36 k-points): from 16 s to 29 s (both of those: bands at 5 k-points) on 4 vCPUs (Intel Xeon), summing to 62 s.", "r²SCAN+rVV10 single point with band energies, 5 runs (10 atoms, 36 k-points): from 17 s (bands at 8 k-points) to 2.2 min (bands at 169 k-points) on 4 vCPUs (Intel Xeon), summing to 3.4 min.", "Together these used 2.0 vCPU-hours."]}}